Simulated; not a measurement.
{"formula": "RbNa2CrH6", "space_group": "Pnnm", "property": "band gap", "method": {"name": "HSE06, without phonons or spin–orbit coupling", "program": "dft", "known_error": "In our tests on 44 magnetic insulators of 3d metals, HSE06 missed the measured gap, mostly an edge of absorption, by 0.7 eV on average, and was usually too wide."}, "notes": ["HSE06 can open a false gap in a magnetic chalcogenide, pnictide or intermetallic compound of V, Cr, Fe, Co or Ni that is really a metal, or make a real gap far too wide: in one of our tests three times the measured one.", "Excitations within a partly filled d shell can absorb light far below this gap.", "The remaining notes are on the crystal's structure and ground state.", "r²SCAN can choose the wrong magnetic order, or give one to a crystal that really has none."], "structure": {"cell": {"a": 5.515, "b": 6.037, "c": 8.106}, "sites": [["Rb", "2a", 0, 0, 0], ["Na", "4f", 0, 0.5, 0.2167], ["Cr", "2b", 0, 0, 0.5], ["H", "4g", 0.2222, 0.3768, 0], ["H", "8h", 0.1116, 0.1793, 0.348]], "relaxed_in": "r²SCAN", "starting_structure": "a calculated one from the Alexandria database"}, "values": {"band_gap_eV": 4.0, "gap_type": "direct", "valence_top_at": "Γ", "conduction_bottom_at": "Γ", "least_direct_gap_eV": 4.0}, "ground_state": {"method": "r²SCAN", "program": "dft", "energy_above_hull_meV_per_atom": 33, "band_gap_eV": 2.75, "magnetic_order": "ferromagnetic"}, "notes_on_the_results": {"notes": ["Both edges belong to the minority spin."]}, "run_times": {"this_property": ["HSE06 single point with band energies (20 atoms, 36 k-points, bands at 8 k-points, spin-polarised): 42 s on 16 vCPUs (Intel Xeon)."]}}